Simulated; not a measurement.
{"formula": "BaYZn3GaO7", "space_group": "P6_3mc", "property": "Seebeck coefficient against doping and temperature", "of": {"carriers": "holes"}, "method": {"name": "Boltzmann equation at a constant relaxation time, on r²SCAN's bands with spin–orbit coupling", "program": "The DFT code and BoltzTraP2 26.3.1", "known_error": "In our only tests with gaps over 1 eV in r²SCAN, on three oxides and TiCoSb, whose gaps reach 2.2 eV, it fell short of all 14 measured coefficients, typically by a third. Our checks add no k-points between the lines that a note describes, so a value can occasionally be off by several times what they show, above all where many bands cross near an edge, as in a supercell."}, "notes": ["Each mass is that of one parabolic band with as many holes and the same conductivity or Seebeck coefficient.", "While one sign of carrier conducts, the coefficient depends on how the relaxation time changes with energy, and not on its length. The second set of values has scattering in proportion to the density of states, which in doped crystals missed measurements by more, nearly always falling short, and sometimes had the wrong sign.", "Doping only moves the Fermi level in the static crystal's bands, which is crude at 10²¹ per cm³. Phonon drag and polarons are left out, and whether the crystal can be so doped or so heated isn't calculated.", "The remaining notes are on the crystal's structure and ground state.", "The gap in r²SCAN is typically 20 to 30% too narrow, by our tests."], "caution": "Some of these results are doubtful; see the notes after them.", "structure": {"cell": {"a": 6.336, "c": 10.304}, "sites": [["Ba", "2b", "1/3", "2/3", 0], ["Y", "2b", "1/3", "2/3", 0.3488], ["Zn", "6c", 0.1708, 0.8292, 0.6643], ["Ga", "2a", 0, 0, 0.4137], ["O", "2a", 0, 0, 0.2326], ["O", "6c", 0.1588, 0.8412, 0.4719], ["O", "6c", 0.4929, 0.5071, 0.2144]], "relaxed_in": "r²SCAN", "starting_structure": "a calculated one from the Materials Project"}, "values": {"net_doping_per_cm3": [1e+18, 1e+19, 1e+20, 1e+21], "seebeck_coefficient_microvolt_per_K": {"300 K": [750, 552, 354, 158], "600 K": [807, 608, 410, 211], "900 K": [832, 634, 435, 235]}, "seebeck_coefficient_with_scattering_by_density_of_states_microvolt_per_K": {"300 K": [730, 532, 336, 150], "600 K": [792, 593, 395, 196], "900 K": [818, 619, 420, 221]}, "seebeck_coefficient_by_axis_microvolt_per_K": {"a": {"300 K": [751, 553, 355, 159], "600 K": [805, 607, 408, 208], "900 K": [829, 630, 432, 232]}, "c": {"300 K": [711, 513, 317, 152], "600 K": [903, 705, 508, 327], "900 K": [954, 755, 557, 357]}}, "conductivity_over_relaxation_time_1e18_per_ohm_m_s": {"300 K": [0.0085, 0.085, 0.85, 8.8], "600 K": [0.0085, 0.085, 0.85, 8.5], "900 K": [0.0079, 0.079, 0.79, 7.7]}, "conductivity_over_relaxation_time_by_axis_1e18_per_ohm_m_s": {"a": {"300 K": [0.013, 0.13, 1.3, 13], "600 K": [0.013, 0.13, 1.3, 12], "900 K": [0.011, 0.11, 1.1, 11]}, "c": {"300 K": [0.00033, 0.0033, 0.032, 0.26], "600 K": [0.00041, 0.0041, 0.041, 0.44], "900 K": [0.00064, 0.0065, 0.065, 0.71]}}, "fermi_level_below_the_valence_band_top_eV": {"300 K": [-0.16, -0.1, -0.04, 0.04], "600 K": [-0.37, -0.25, -0.13, 0.0], "900 K": [-0.6, -0.42, -0.24, -0.05]}, "conductivity_mass_in_electron_masses": {"300 K": [3.3, 3.3, 3.3, 3.2], "600 K": [3.3, 3.3, 3.3, 3.3], "900 K": [3.6, 3.6, 3.6, 3.7]}, "seebeck_mass_in_electron_masses": {"300 K": [7.3, 7.3, 7.3, 6.6], "600 K": [5.7, 5.7, 5.6, 5.3], "900 K": [4.6, 4.6, 4.6, 4.3]}, "highest_power_factor_over_relaxation_time_1e10_W_per_m_K2_s": {"300 K": 22, "600 K": 38, "900 K": 43}, "doping_at_that_power_factor_per_cm3": {"300 K": 9e+20, "600 K": 1e+21, "900 K": 1e+21}, "seebeck_coefficient_at_that_power_factor_microvolt_per_K": {"300 K": 165, "600 K": 211, "900 K": 235}, "gap_of_these_bands_eV": 2.85}, "ground_state": {"method": "r²SCAN", "program": "dft", "energy_above_hull_meV_per_atom": 0, "magnetic_order": "none"}, "notes_on_the_results": {"notes": ["The bands have a gap of 2.85 eV, against a gap of 2.86 eV without spin–orbit coupling.", "Within 0.3 eV of their top, the valence bands have maxima at Γ (one valley, shared by 2 bands), at Γ (one valley, shared by 2 bands, 0.02 eV lower) and at Γ (one valley, 0.16 eV lower).", "The sums count the calculated bands' states within 1.2 eV of the band edges, with BoltzTraP2's limit on the Fermi function's argument (fd._FD_XMAX) set to 60. For the second set, our script finds the mean squared velocity at each energy in bins of 0.005 meV, on up to eight randomly shifted k-meshes.", "BoltzTraP2 interpolated the bands from 81 k-points that symmetry leaves distinct, and misses further points near the edges by about 1 meV. The crystal's lattice planes lie up to 10.3 Å apart, so each k-point near a band edge was put on a line of 16 across the zone, at right angles to those planes. As a check, the sums were repeated with lines of half as many, and with a Fourier series that is smoother from one line to the next, each time with other random shifts. That changes the given tables of Seebeck coefficients and conductivities by 5% or less, with a coefficient's size taken as at least 86 μV/K and at most 500.", "The values without an axis are for grains of all orientations side by side. It can conduct under 5% as well along c as it does at best, so the coefficient there is of little use.", "The highest power factor is sought among the dopings of 10¹⁷ to 10²¹ per cm³ that give the coefficient the carriers' own sign, and leave the Fermi level within 0.5 eV of the gap. At 600 and 900 K it is still rising at one of those limits."]}, "run_times": {"this_property": ["r²SCAN+SOC single point with band energies, 3 runs (26 atoms, 48 k-points): from 22 s (bands at 6 k-points) to 46 s (bands at 21 k-points) on 16 vCPUs (AMD EPYC), summing to 1.8 min.", "r²SCAN+SOC single point with band energies (26 atoms, 48 k-points, bands at 53 k-points): 2.8 min on 16 vCPUs (Intel Xeon).", "BoltzTraP2, band interpolation and Boltzmann transport, 3 runs (26 atoms, 36 bands): from 20 s to 32 s (both of those: 81 irreducible k-points) on 4 vCPUs (AMD EPYC), summing to 82 s.", "BoltzTraP2, band interpolation and search for valleys (26 atoms, 36 bands, 34 irreducible k-points): 3 s on 4 vCPUs (AMD EPYC).", "Together these used 79 vCPU-minutes."]}}